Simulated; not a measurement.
{"formula": "Zr5RuSb3", "space_group": "P6_3/mcm", "property": "Bader charges", "method": {"name": "r²SCAN, with Bader's analysis of the density", "program": "our DFT code", "known_error": "In our tests on over 100 crystals, our DFT code's and VASP's mean charges of an element differed by 0.01 e in the median, and by about 0.3 e at most, in perchlorates, where our DFT code's match a calculation with all the electrons."}, "notes": ["Sites are numbered by element in the order of the structure's list, and are given only where an element's atoms differ by 0.05 e or more.", "A Bader charge is not an oxidation state: in a salt it's usually smaller, and in an alloy it also counts how the atoms share the space.", "Our own script averages the atoms' charges, and gives any maximum of the density on a bond between two like atoms of a non-metal or metalloid to those atoms.", "Electrons between the atoms, as in an electride, count as an atom's unless the density has a maximum there.", "The values leave out spin–orbit coupling."], "structure": {"cell": {"a": 8.688, "c": 5.871}, "sites": [["Zr", "4d", "1/3", "2/3", 0], ["Zr", "6g", 0.2546, 0, 0.25], ["Ru", "2b", 0, 0, 0], ["Sb", "6g", 0.6057, 0, 0.25]], "relaxed_in": "r²SCAN", "starting_structure": "a calculated one from the Materials Project"}, "values": {"mean_charges_e": {"Zr": 1.24, "Ru": -1.62, "Sb": -1.53}, "charges_of_unlike_sites_e": {"Zr1": 1.0, "Zr2": 1.41}, "mean_basin_volumes_Å3": {"Zr": 16.1, "Ru": 22.1, "Sb": 29.8}}, "ground_state": {"method": "r²SCAN", "program": "our DFT code", "energy_above_hull_meV_per_atom": 82, "magnetic_order": "none"}, "run_times": {"this_property": ["Our DFT code, r²SCAN single point with Bader charges (18 atoms, 324 k-points): 21 s on 16 vCPUs (AMD EPYC)."]}}